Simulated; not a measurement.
{"formula": "Ba3Mo2O8", "space_group": "C2", "property": "altermagnetism and spin splitting", "method": {"name": "r²SCAN+U (U = 2.7 eV on Mo)", "program": "dft", "known_error": "Its classing of a given order agreed with a second analysis for all 137 antiferromagnets in our tests, so it is as sure as the calculated order and structure."}, "notes": ["The remaining notes are on the crystal's structure and ground state.", "The gap in r²SCAN+U may be too narrow, but a U on Mo or W can also open a gap in a crystal that is really a metal.", "r²SCAN+U can choose the wrong magnetic order, or give one to a crystal that really has none.", "A U can give moments to a compound with one d electron that really has none, as it does the metal SrVO₃, and VO₂, whose ions really pair.", "With a U, an order of the d orbitals can distort a crystal far more than it really does."], "values": {"is_altermagnet": false, "largest_spin_moment_within_a_sphere_μB": 0.42, "best_other_order_less_best_altermagnet_meV_per_magnetic_atom": -0.7}, "structure": {"cell": {"a": 10.433, "b": 5.952, "c": 7.898, "beta": 116.34}, "sites": [["Ba", "2a", 0, 0, 0], ["Ba", "4c", 0.2041, 0.9668, 0.6057], ["Mo", "4c", 0.0984, 0.4679, 0.7875], ["O", "4c", 0.0129, 0.7207, 0.298], ["O", "4c", 0.0341, 0.2411, 0.3117], ["O", "4c", 0.1926, 0.369, 0.0314], ["O", "4c", 0.2319, 0.4694, 0.6945]], "relaxed_in": "r²SCAN+U (U = 2.7 eV on Mo)", "starting_structure": "a calculated one from the Open Quantum Materials Database"}, "ground_state": {"method": "r²SCAN+U", "program": "dft", "energy_above_hull_meV_per_atom": 73, "magnetic_order": "antiferromagnetic"}, "notes_on_the_results": {"notes": ["In the calculated order, spins are opposed in all of the Mo–Mo pairs at 4.07 Å and in all at 4.55 Å. The real crystal's pattern can be another.", "It isn't an altermagnet, since a translation takes one spin's atoms to the other's, which makes the two spins' bands the same at every k-point. Of the orders that were searched, the best altermagnet lies 0.7 meV per Mo higher. That compares the best order of each sort on the structure and k-points of the search's rougher runs, and so leaves out what each gains by relaxing.", "The remaining notes are on the crystal's structure and ground state.", "The crystal's relaxation began in space group R-3m with 13 atoms in the primitive cell, and didn't keep that symmetry."]}}